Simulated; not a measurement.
{"formula": "Ba3PbSn2O9", "space_group": "P-3m1", "property": "effective masses", "method": {"name": "r²SCAN without spin–orbit coupling or phonons, as the bare bands' conductivity masses, averaged over each edge's carriers at 300 K", "program": "The DFT code and BoltzTraP2 26.3.1"}, "notes": ["A carrier's mass is the harmonic mean over directions.", "The distance to the next band is the least at one k-point, among the states within 0.1 eV of the edge.", "Spin–orbit coupling on its heavy atoms can change the masses markedly.", "The remaining notes are on the crystal's structure and ground state.", "The gap of an oxide of Zn, Cd, In or tetravalent Sn in r²SCAN is often half the real one."], "caution": "Some of these results are doubtful; see the notes after them.", "values": {"electron_mass_mₑ": 0.13, "electron_masses_by_direction_mₑ": {"in the ab plane": 0.13, "along c": 0.14}, "electron_density_of_states_mass_mₑ": 0.13, "effective_density_of_conduction_states_at_300_K_per_cm3": 1.1e+18, "conduction_bottom_at": "Γ", "distance_to_the_next_conduction_band_eV": 4.72, "hole_mass_mₑ": 2.1, "hole_masses_by_direction_mₑ": {"in the ab plane": 2.0, "along c": 2.1}, "hole_density_of_states_mass_mₑ": 6.6, "effective_density_of_valence_states_at_300_K_per_cm3": 4.3e+20, "valence_top_at": "A", "distance_to_the_next_valence_band_eV": 0.0}, "structure": {"cell": {"a": 5.914, "c": 7.248}, "sites": [["Ba", "1a", 0, 0, 0], ["Ba", "2d", "1/3", "2/3", 0.3346], ["Pb", "1b", 0, 0, 0.5], ["Sn", "2d", "1/3", "2/3", 0.8391], ["O", "3e", 0.5, 0, 0], ["O", "6i", 0.1706, 0.8294, 0.6727]], "relaxed_in": "r²SCAN", "starting_structure": "a calculated one from the Alexandria database"}, "ground_state": {"method": "r²SCAN", "program": "dft", "energy_above_hull_meV_per_atom": 9, "magnetic_order": "none"}, "notes_on_the_results": {"notes": ["Three bands meet at the valence top, to within 5 meV.", "The gap of these bands, 0.41 eV, is well under HSE06's with spin–orbit coupling, 1.35, so a light band's mass is probably too light."], "on_the_method": {"known_error": "These bands' gap is far from HSE06's, which our tests don't cover, and a light band's mass can then be off by a factor of two or more."}}, "run_times": {"this_property": ["r²SCAN single point with band energies (15 atoms, 135 k-points, bands at 38 k-points): 24 s on 4 vCPUs (Intel Xeon).", "r²SCAN single point with band energies, 5 runs (15 atoms, 135 k-points): from 10 s (bands at 260 k-points) to 26 s (bands at 229 k-points) on 16 vCPUs, summing to 84 s.", "BoltzTraP2, band interpolation and Boltzmann transport (15 atoms, 8 bands, 549 irreducible k-points): 19 s on 4 vCPUs (Intel Xeon).", "Together these used 25 vCPU-minutes."]}}